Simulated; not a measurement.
{"formula": "Sr4Se3S", "space_group": "P4/mmm", "property": "point defect", "of": {"defect": "interstitial S"}, "method": {"name": "DD-RSH-CAM supercell at one k-point, with the atoms held where r²SCAN+rVV10 left them after a search in PBEsol, and corrected for its size", "program": "VASP 6.6.1, with our DFT code for the band gap and the permittivities, and pydefect 0.10.1 for the correction"}, "notes": ["Charges from +2 to −2 were calculated, in a supercell of 48 atoms whose images lie 9.8 Å apart. There, at one mean-value k-point, away from Γ, VASP relaxed 16 defect structures with PBEsol, and then, with r²SCAN+rVV10, the best at each charge that the defect held. A relaxation stops, often at its first step in the second functional, once it is predicted to gain under 4 meV more in the first or 8 meV in the second, and that gain is counted. One that runs out of steps may have up to 50 meV left. The size correction (after Kumagai and Oba) uses a static permittivity of 10.3 to 10.5 by axis.", "Each charge's spin was chosen at a k-point that splits degenerate levels, and in PBEsol unless another came close there, so a higher one may be the true one. Only its likeliest places were calculated, so a lower one may have been missed. Only the nearest neighbours are listed, so longer bonds may be left out.", "The remaining notes are on the crystal's structure and ground state.", "The gap in r²SCAN+rVV10 is typically 20 to 30% too narrow, by our tests."], "caution": "Some of these results are doubtful; see the notes after them.", "structure": {"cell": {"a": 4.377, "c": 12.371}, "sites": [["Sr", "1a", 0, 0, 0], ["Sr", "1b", 0, 0, 0.5], ["Sr", "2h", 0.5, 0.5, 0.2549], ["Se", "1c", 0.5, 0.5, 0], ["Se", "2g", 0, 0, 0.2516], ["S", "1d", 0.5, 0.5, 0.5]], "relaxed_in": "r²SCAN+rVV10", "starting_structure": "a calculated one from the Open Quantum Materials Database"}, "values": {"host_band_gap_eV": 3.79, "stable_charges": [2, 1, 0, -2], "transition_levels": [{"charges": "+2/+1", "above_valence_band_eV": 0.24, "below_conduction_band_eV": 3.56}, {"charges": "+1/0", "above_valence_band_eV": 0.46, "below_conduction_band_eV": 3.33}, {"charges": "0/-2", "above_valence_band_eV": 3.44, "below_conduction_band_eV": 0.36}]}, "ground_state": {"method": "r²SCAN+rVV10", "program": "our DFT code", "energy_above_hull_meV_per_atom": 8, "magnetic_order": "none"}, "notes_on_the_results": {"notes": ["VASP then ran DD-RSH-CAM on five of the defect's structures and on the perfect cell, with the atoms held. Those are the states that were stable in r²SCAN or might become so, and the hybrid hasn't tested any other charge. The valence-band top is the perfect cell's highest level, moved by r²SCAN's step from its k-point to the true top, and the gap of 3.8 eV is DD-RSH-CAM's by our DFT code. DD-RSH-CAM's share of exact exchange falls from 100% at short range to 22% at long range, which is the inverse of the crystal's electronic permittivity, and is half way between at 0.4 Å.", "As the Fermi level rises through the gap, the defect's charge goes from +2 to +1, then 0, then −2. (+2/+1) lies 0.24 eV above the valence-band top and 3.56 eV below the conduction-band bottom. (+1/0) lies 0.46 eV above the valence-band top and 3.33 eV below the conduction-band bottom. (0/−2) lies 3.44 eV above the valence-band top and 0.36 eV below the conduction-band bottom. It takes more than one electron at once (negative U), and there the charge −1 lies 0.44 eV higher.", "Counting from the valence-band top, the study from r²SCAN+rVV10's energies, in HSE06's gap of 3.1 eV, has (+1/0) at 0.18 eV; (0/−2) at 2.84 eV. That puts (+1/0) 2.92 eV and (0/−2) 0.27 eV below HSE06's conduction-band bottom.", "At a charge of −2, it has 4 Sr at 2.67 to 2.72 Å, 2 S at 3.10 Å and 2 Se at 3.19 Å. At a charge of 0, it has 1 S at 2.09 Å, and one S atom has moved 1.0 Å away from it. At a charge of +1, with one unpaired electron and 66% of the atoms' spin on two S, it has 1 S at 2.04 Å, and one S atom has moved 1.0 Å away from it. At a charge of +2, it has 1 S at 2.09 Å and 1 Se at 2.42 Å, and one Sr atom has moved 0.7 Å away from it.", "At a charge of +1, DD-RSH-CAM leaves a force of 1.2 eV/Å, net of any in the perfect cell, on an atom, so that state might gain up to some tenths of an eV by relaxing.", "That near the valence-band top, and at so high a charge, (+2/+1) may not lie in the gap at all, given the error of the correction for the cell's size.", "The charge +1 is stable by only 0.11 eV, which is within this method's error, so it may not be stable at all.", "Another form of this crystal is 4 meV per atom lower, so this one may be unstable to a distortion that this supercell can't hold."], "on_the_method": {"known_error": "This sort of defect wasn't checked systematically, but donors' levels deeper than 0.1 eV were 0.4 eV from measured ones on average, and anion vacancies' 0.2 eV."}}, "run_times": {"this_property": ["Our DFT code, r²SCAN DFPT permittivity and Born charges with their ground state (8 atoms, 72 k-points, further k-points of its own for the field's response): 9 s on 16 vCPUs (AMD EPYC).", "Our DFT code, RPA@r²SCAN dielectric matrix at one q-point with its ground state (8 atoms, 4 k-points, 988 empty bands, 150 eV screening cutoff): 29 s on 16 vCPUs (Intel Xeon).", "Our DFT code, DD-RSH-CAM single point (8 atoms, 36 k-points): 32 s on 16 vCPUs (Intel Xeon).", "Our DFT code, r²SCAN single point, 2 runs (8 atoms): 12 s (36 k-points) and 19 s (144 k-points) on 4 vCPUs (Intel Xeon).", "Our DFT code, r²SCAN single point with band energies, 3 runs (8 atoms): from 10 s (36 k-points, bands at 8 k-points) to 16 s (36 k-points, bands at 40 k-points) on 4 vCPUs (Intel Xeon), summing to 39 s.", "Our DFT code, HSE06 single point (8 atoms, 36 k-points): 24 s on 16 vCPUs (Intel Xeon).", "Our DFT code, r²SCAN DFPT Γ-point phonons, permittivity and Born charges with their ground state (8 atoms, 72 k-points, further k-points of its own for the field's response): 55 s on 16 vCPUs (Intel Xeon).", "pydefect, finite-size charge corrections, 19 runs: 2 to 3 s each on 4 vCPUs, summing to 44 s.", "Its runs, timed or not, include those on the perfect crystal, and the semilocal search for the defect's structures."]}}